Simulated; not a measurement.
{"formula": "GeSe2", "space_group": "I-42d", "property": "core-level binding energy in X-ray photoemission", "of": {"line": "Ge 3d5/2"}, "method": {"name": "HSE06 without the valence electrons' spin–orbit coupling, with a core electron taken out of one atom in a supercell of 48 atoms, and the valence electrons relaxed (ΔSCF)", "program": "dft", "known_error": "In our tests without moments, this calculation in HSE06 put 15 measured lines of elements past Ti too low by 0.4 to 2.8 eV, so only differences between one element's crystals should be set against measurements."}, "notes": ["The hole leaves the supercell charged. The DFT code adds 0.28 eV for its periodic images, with the electrons' permittivity of 6.8 to 7.2 that it gives in r²SCAN.", "Counted from the valence band's top, an energy tells as much of that top as of the atom's charge, and a spectrum that is counted from the Fermi level would lie higher.", "The energies are the calculation's own, with no measured line to set their scale. In the supercell, the DFT code's search for a lower state of the electrons was off. Satellites, vibrations and surfaces are left out.", "The remaining notes are on the crystal's structure and ground state.", "The gap in r²SCAN+rVV10 is typically 20 to 30% too narrow, by our tests."], "structure": {"cell": {"a": 5.798, "c": 9.629}, "sites": [["Ge", "4a", 0, 0, 0], ["Se", "8d", 0.2474, 0.25, 0.125]], "relaxed_in": "r²SCAN+rVV10", "starting_structure": "a calculated one from the Materials Project"}, "values": {"binding_energy_from_the_valence_band_top_eV": 29.39, "counted_from": "the valence band's top"}, "ground_state": {"method": "r²SCAN+rVV10", "program": "dft", "energy_above_hull_meV_per_atom": 0, "magnetic_order": "none"}, "notes_on_the_results": {"notes": ["The same calculation in plain r²SCAN gives 30.48 eV. Part of that difference is the core's own, and alike in all of the element's crystals."]}, "run_times": {"this_property": ["HSE06 single point (6 atoms, 4×4×4 k-mesh): 20 s on 16 vCPUs (AMD EPYC).", "r²SCAN DFPT permittivity and Born charges with their ground state (6 atoms, 5×5×5 k-mesh, 6×6×6 k-mesh for the field's response in a reduced basis): 4.6 min on 4 vCPUs (Intel Xeon).", "pydefect, image-charge correction: 3 s on 4 vCPUs (AMD EPYC).", "HSE06 ΔSCF core-level binding energy from a ground state and a spin-polarised core-hole run (48 atoms, 2×2×2 k-mesh): 35 min on 32 vCPUs (Intel Xeon).", "r²SCAN+rVV10 single point (6 atoms, 4×4×4 k-mesh): 13 s on 4 vCPUs (AMD EPYC).", "r²SCAN single point (6 atoms, 4×4×4 k-mesh): 3 s on 4 vCPUs (AMD EPYC).", "r²SCAN ΔSCF core-level binding energy from a ground state and a spin-polarised core-hole run (48 atoms, 2×2×2 k-mesh): 43 s on 16 vCPUs (AMD EPYC).", "Together these used 19 vCPU-hours."]}}